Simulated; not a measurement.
{"formula": "TiFe4Ga3", "space_group": "Pmmm", "property": "orbital make-up of the electronic states", "method": {"name": "r²SCAN, with Löwdin's projections of the states", "program": "our DFT code", "known_error": "In our tests on 61 crystals, our DFT code and VASP agreed within 0.05 eV on a centre and 1 point on a share nine times in ten, but another choice of orbitals often changes a share by 10 to 60% of itself, and typically moves a centre by 0.1 eV, or by 0.3 for an early metal's d and 0.7 for a metal's p."}, "notes": ["Our DFT code projects the states on free atoms' orbitals, made orthogonal by Löwdin's method, and our own script averages over energy, so counts and shares are approximate.", "A shell's centre is the mean energy of the middle 80% of its filled states, over all its element's atoms, and its marks are the means around their 10% and 90% points. Its count includes its share of the bonds, so a formally empty shell has one too.", "Energies are from the Fermi level, and states are counted down to −12 eV, or −17 for Ti 3d, Ga 4s and Ga 4p. A shell may have gaps between its marks, so its centre is a mean and needn't be a level. Weight in a distant band can pull a mark far out, and the centre too.", "Densities of states are of both spins, and are converged to about 5%, except beside narrow peaks and in dips. Those at the Fermi level are averaged over about 0.1 eV, so beside a steep edge they take in its tail.", "The rest of the states lies in shells that aren't named, such as most elements' outer s, or in no orbital, as between the atoms. Most metals' empty p shells aren't projected on, so their neighbours' counts and shares take in part of that weight.", "The remaining notes are on the crystal's structure and ground state.", "r²SCAN puts the magnetic metals Cr, Fe and Co too low in energy beside many of their compounds, so one that has been made can seem unstable, most of all where that element is among its competing phases.", "r²SCAN can give a metal moments that are too large, or that the real one lacks, and can choose the wrong order."], "caution": "The crystal's structure or ground state is in some doubt; see the notes after the results.", "structure": {"cell": {"a": 3.797, "b": 3.79, "c": 7.407}, "sites": [["Ti", "1a", 0, 0, 0], ["Fe", "1f", 0.5, 0.5, 0], ["Fe", "1h", 0.5, 0.5, 0.5], ["Fe", "2s", 0.5, 0, 0.2571], ["Ga", "1c", 0, 0, 0.5], ["Ga", "2r", 0, 0.5, 0.2518]], "relaxed_in": "r²SCAN", "starting_structure": "a calculated one from the Alexandria database"}, "values": {"filled_shells": {"Ti 3d": {"electrons_per_atom": 3.0, "centre_eV": -2.1, "lower_mark_eV": -4.9, "upper_mark_eV": -0.5}, "Fe 3d": {"electrons_per_atom": 6.7, "centre_eV": -2.83, "lower_mark_eV": -4.6, "upper_mark_eV": -0.9}, "Ga 4s": {"electrons_per_atom": 1.1, "centre_eV": -7.46, "lower_mark_eV": -10.6, "upper_mark_eV": -2.7}, "Ga 4p": {"electrons_per_atom": 2.6, "centre_eV": -4.08, "lower_mark_eV": -8.4, "upper_mark_eV": -1.0}}, "states_at_the_fermi_level_per_eV_per_atom": 0.46, "mean_states_per_eV_per_atom_in_ranges_from_the_fermi_level": {"−1.5 to 0 eV": 0.67, "−0.3 to 0 eV": 0.49, "0 to 0.3 eV": 0.52, "0 to 1.5 eV": 0.8}, "shares_at_the_fermi_level_percent": {"Fe 3d": 59, "Ti 3d": 18, "Ga 4p": 13, "Ga 4s": 3, "the rest": 8}, "states_at_the_fermi_level_per_eV_per_atom_of_its_element": {"Ti 3d": 0.65, "Fe 3d": 0.54, "Ga 4s": 0.037, "Ga 4p": 0.16}}, "ground_state": {"method": "r²SCAN", "program": "our DFT code", "energy_above_hull_meV_per_atom": 128, "magnetic_order": "ferrimagnetic"}, "notes_on_the_results": {"notes": ["Within 1.5 eV of the Fermi level the density of states, per eV and atom and averaged over about 0.1 eV, is highest (1.26) at the upper end of that range. Within 1.5 eV of the Fermi level it is lowest (0.46) at the Fermi level.", "The remaining notes are on the crystal's structure and ground state.", "The crystal's relaxation moved far from the starting structure."]}, "run_times": {"this_property": ["Our DFT code, r²SCAN single point with density of states (8 atoms, 405 k-points, 2,601-point k-mesh for the density of states, spin-polarised): 46 s on 16 vCPUs (Intel Xeon)."]}}